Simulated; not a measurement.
{"formula": "La6YTe8", "space_group": "Fm-3m", "property": "orbital make-up of the electronic states", "method": {"name": "r²SCAN+rVV10, with Löwdin's projections of the states", "program": "our DFT code", "known_error": "In our tests on 61 crystals, our DFT code and VASP agreed within 0.05 eV on a centre and 1 point on a share nine times in ten, but another choice of orbitals often changes a share by 10 to 60% of itself, and typically moves a centre by 0.1 eV, or by 0.3 for an early metal's d and 0.7 for a metal's p."}, "notes": ["Our DFT code projects the states on free atoms' orbitals, made orthogonal by Löwdin's method, and our own script averages over energy, so counts and shares are approximate.", "A shell's centre is the mean energy of the middle 80% of its filled states, over all its element's atoms, and its marks are the means around their 10% and 90% points. Its count includes its share of the bonds, so a formally empty shell has one too.", "Energies are from the Fermi level, and states are counted down to −12 eV, or −17 for La 5d, Y 4d, Te 5s and Te 5p. A shell may have gaps between its marks, so its centre is a mean and needn't be a level. Weight in a distant band can pull a mark far out, and the centre too.", "Densities of states are of both spins, and are converged to about 5%, except beside narrow peaks and in dips. Those at the Fermi level are averaged over about 0.1 eV, so beside a steep edge they take in its tail.", "The rest of the states lies in shells that aren't named, such as most elements' outer s, or in no orbital, as between the atoms. Most metals' empty p shells aren't projected on, so their neighbours' counts and shares take in part of that weight.", "The d shells of La and Y are wide enough to take in part of the neighbours' states, so their weight in the filled states and at the Fermi level can be too high.", "The f shell of La is empty in the free atom, so its count is mixed in from other states, and its weight in the filled states and at the Fermi level depends much on the projection.", "These states are calculated without spin–orbit coupling, which would split Te 5p."], "values": {"filled_shells": {"La 5d": {"electrons_per_atom": 2.1, "centre_eV": null, "lower_mark_eV": null, "upper_mark_eV": -0.3}, "La 4f": {"electrons_per_atom": 0.2, "centre_eV": -2.25, "lower_mark_eV": -4.2, "upper_mark_eV": -0.1}, "Y 4d": {"electrons_per_atom": 1.9, "centre_eV": null, "lower_mark_eV": null, "upper_mark_eV": -0.4}, "Te 5s": {"electrons_per_atom": 1.6, "centre_eV": -12.05, "lower_mark_eV": -12.4, "upper_mark_eV": -11.8}, "Te 5p": {"electrons_per_atom": 4.4, "centre_eV": -3.76, "lower_mark_eV": -4.8, "upper_mark_eV": -2.9}}, "states_at_the_fermi_level_per_eV_per_atom": 0.53, "mean_states_per_eV_per_atom_in_ranges_from_the_fermi_level": {"−1.5 to 0 eV": 0.22, "−0.3 to 0 eV": 0.41, "0 to 0.3 eV": 0.61, "0 to 1.5 eV": 2.63}, "shares_at_the_fermi_level_percent": {"La 5d": 61, "La 4f": 14, "Y 4d": 13, "Te 5p": 6, "the rest": 6}, "states_at_the_fermi_level_per_eV_per_atom_of_its_element": {"La 5d": 0.8, "La 4f": 0.19, "Y 4d": 1.04, "Te 5s": 0.002, "Te 5p": 0.062}}, "structure": {"cell": {"a": 12.85}, "sites": [["La", "24d", 0, 0.25, 0.25], ["Y", "4a", 0, 0, 0], ["Te", "8c", 0.25, 0.25, 0.25], ["Te", "24e", 0.2453, 0, 0]], "relaxed_in": "r²SCAN+rVV10", "starting_structure": "a calculated one from the Alexandria database"}, "ground_state": {"method": "r²SCAN+rVV10", "program": "our DFT code", "energy_above_hull_meV_per_atom": 5, "magnetic_order": "none"}, "notes_on_the_results": {"notes": ["Part of La 5d lies far down, among the s bands, which pull its lower mark down to −8.8 eV, and can pull its centre too, which comes out at −3.24 eV, so neither is given as a value.", "Part of Y 4d lies far down, among the s bands, which pull its lower mark down to −8.8 eV, and can pull its centre too, which comes out at −3.42 eV, so neither is given as a value.", "Within 1.5 eV of the Fermi level the density of states, per eV and atom and averaged over about 0.1 eV, is highest (11.71) at +1.45 eV. Unaveraged, it is under 0.002, as in a gap or a very light band, from about −2.31 to −1.26 eV."]}, "run_times": {"this_property": ["Our DFT code, r²SCAN+rVV10 single point with density of states (15 atoms, 5×5×5 k-mesh, 9×9×9 k-mesh for the density of states): 31 s on 16 vCPUs (AMD EPYC)."]}}